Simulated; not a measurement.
{"formula": "Co5Ir", "space_group": "Cmmm", "property": "Mössbauer parameters", "of": {"nucleus": "193Ir"}, "method": {"name": "r²SCAN", "program": "dft", "known_error": "These runs use the DFT code's usual PAW data, as the ground state did."}, "notes": ["The hyperfine field rests on the calculated magnetic order, leaves out its orbital and dipolar parts, which can be as large, and isn't given as a value. It has hardly been tested at this nucleus, and may be several times off.", "Spin–orbit coupling is left out, which can move the gradients at and beside Ir. In our tests it moved some heavy elements' by next to nothing, and Bi's in Bi₂Se₃ by over half.", "The gradients are those of the magnetic state, whose order, uneven filling of the orbitals or slight distortion can give a site a gradient or an asymmetry that the structure's symmetry forbids.", "The remaining notes are on the crystal's structure and ground state.", "The magnetic orders were compared without spin–orbit coupling, which is strong on Ir, and can change which is lowest.", "r²SCAN can give a metal moments that are too large, or that the real one lacks, and can choose the wrong order."], "values": {"sites": {"Ir": {"isomer_shift_mm_per_s": 0.77, "quadrupole_splitting_mm_per_s": 0.22, "Vzz_1e21_V_per_m2": 1.36, "asymmetry": 0.48, "Vzz_axis": "along c", "contact_hyperfine_field_T": null}}}, "structure": {"cell": {"a": 3.612, "b": 10.766, "c": 3.589}, "sites": [["Co", "2a", 0, 0, 0], ["Co", "4i", 0, 0.3292, 0], ["Co", "4j", 0, 0.1697, 0.5], ["Ir", "2c", 0.5, 0, 0.5]], "relaxed_in": "r²SCAN", "starting_structure": "a calculated one from the Alexandria database"}, "ground_state": {"method": "r²SCAN", "program": "dft", "energy_above_hull_meV_per_atom": null, "magnetic_order": "ferromagnetic"}, "notes_on_the_results": {"notes": ["The parameters are for atoms at rest. Velocities are for the γ ray of 73 keV. The splitting has the sign of eQVzz, for the ground level's tabulated quadrupole moment Q of +751 mb (Stone, IAEA, INDC(NDS)-0833, 2021).", "At Ir, a coarser mesh of k-points changes the quadrupole splitting by 0.02 mm/s.", "At Ir the calculation gives a contact hyperfine field of −90.5 T, counted as positive along the crystal's net spin moment.", "By Löwdin's projections in the DFT code, Ir's d orbitals hold 8.17 electrons, and dxy + dx²−y² − (dxz + dyz)/2 − dz² is 0.00, with z along the axis of Vzz. These counts move charge from anions to cations, so they compare only between sites with like neighbours, and to about 0.03 electron. A positive imbalance makes Vzz more positive, but uneven p orbitals, which aren't counted, often outweigh it.", "The isomer shift is against Ir metal, from the density at the nucleus by a straight line that is fitted to the measured shifts of 7 sites. So few sites make the known error itself unsure, and five of them are complex ions, which we calculated in salts of our own choice.", "The remaining notes are on the crystal's structure and ground state.", "We don't give the energy above the hull, which is in doubt."]}, "run_times": {"this_property": ["r²SCAN single point with electric field gradients (6 atoms, 5,760 k-points, spin-polarised): 61 s on 16 vCPUs (Intel Xeon).", "r²SCAN single point with electric field gradients on a coarser k-mesh as a check (6 atoms, 2,700 k-points, spin-polarised): 4.1 min on 4 vCPUs (Intel Xeon).", "r²SCAN single point (6 atoms, 1,344 k-points, spin-polarised): 1.9 min on 4 vCPUs (AMD EPYC).", "Together these used 40 vCPU-minutes."]}}